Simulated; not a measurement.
{"material": "Bi(0001) on Nb₂O₅(100) (B-type pentoxide structure)", "family": "metal films on oxides and halides", "design": {"metal": "Bi(0001)", "substrate": "Nb2O5(100)"}, "interface": "Bi(0001) on Nb₂O₅(100) (B-type pentoxide structure)", "metal_structure": "α-arsenic", "model": "A clean film on a clean face, at 0 K. It is strained to a common cell with at least six of its atoms to a layer, and never to a smaller one or a multiple of that, even where the two lattices match, so it usually meets the face at many different sites. The work of adhesion is the work to part them, or twice the metal's surface energy if that is less. The contact angle follows from it by the Young–Dupré equation.", "method": "r²SCAN+rVV10 with PAW at 450 eV, in the DFT code. The learned potential PET-MAD searched for the face's reconstruction and the film's placing, and DFT relaxed the lowest that it found, with the ceramic's lower half held and the film's outer layers rigid. There is no dipole correction. Each material's crystal and surface energy, and an insulator's band edges, were calculated once beforehand, and aren't among this design's timed runs.", "check_against_measurements": {"summary": "The work of adhesion was compared with published wetting, mostly read at second hand (Harding 1970, Ogino 1973, Li 1992, Gladkikh 2015, and others). Nearly all is of liquid drops, whose works were divided by 0.78, the median ratio of the liquids' measured tensions to the calculated surface energies. On 46 pairs, changes were 0.73 J/m² off, against 0.84 for predicting none, but changes of substrate alone were no better than predicting none, and Fe, Co and Ni on silica came out about 1 J/m² too low. So the least change is supported only for a change of metal. A single contact angle, fitted to all pairs, does better, at 0.60. Pairs that reacted in the laboratory were left out, though some are allowed here, such as Ti on MgO. The angle was not scored, and the height and the barrier are unchecked. Three pairs that were found later, on Y₂O₃ and BaTiO₃, were missed by 0.4 to 0.6 J/m², and leave those figures nearly as they are. Only 16 of the listed crystals were compared, so the rest are unchecked, as are films of Sb, Bi and compounds.", "properties": {"work of adhesion": {"bar": "missed, with an error in a change of 0.73 J/m² where at most 0.45 was allowed, and 73% of signs right where 80% were needed", "least_change_taken_as_resolved": "0.8 J/m²"}}, "failed": {"a work of adhesion's change between two substrates": "an error in a change of 0.68 J/m², against a bar of 0.45 and 0.60 for predicting no change"}}, "warnings": ["A barrier below about 1 eV may be no barrier at all, since r²SCAN's Fermi level stops near its own conduction edge, which lies up to 0.8 eV below HSE06's.", "There is no Hubbard U, and no spin unless the metal is a magnet, so electrons that pass to the oxide's cations are poorly described.", "There is no spin–orbit coupling, which weakens the bonds of metallic bismuth, and lowers the conduction edge of a compound of lead or bismuth."], "work_of_adhesion_J_per_m2": 0.34, "work_to_part_J_per_m2": 0.34, "work_to_part_before_sides_relax_J_per_m2": 0.38, "work_to_part_by_PET_MAD_J_per_m2": 0.21, "contact_angle_degrees": 84, "metal_surface_energy_J_per_m2": 0.31, "ceramic_surface_energy_mean_of_both_faces_J_per_m2": 1.17, "first_layer_above_highest_ceramic_atom_angstrom": 2.64, "first_layer_to_nearest_ceramic_atom": {"Bi–O": {"least_angstrom": 2.98, "mean_angstrom": 3.18}, "Bi–Nb": {"least_angstrom": 3.62, "mean_angstrom": 3.85}}, "in_the_top_angstrom_of_a_cell_of_the_bare_face": "4 O and 2 Nb", "area_angstrom2": 135.1, "film_principal_strains": [0.0206, -0.0654], "angle_as_laid_between_film_shortest_in_plane_bond_and_face_shortest_repeat_degrees": 9.2, "k_mesh": [3, 2, 1], "electron_barrier_with_HSE06_edges_eV": 0.32, "ceramic_HSE06_gap_on_its_mesh_eV": 4.18, "barrier_range_over_the_middle_atoms_eV": 0.1, "barrier_definition": "The bulk's HSE06 conduction edge, lined up on the electrostatic potential at the slab's middle atoms, less the slab's r²SCAN+rVV10 Fermi level. The range is the span of those atoms' line-ups. That span is between single sites of a thin, relaxed slab, and isn't the mean's error. In 173 test designs the innermost atoms alone moved the mean by at most about 0.25 eV.", "bulk_HSE06_and_r2SCAN_edges_seconds_on_16_CPUs": 34, "crystals": ["Nb₂O₅ is indexed in C2/c, with a = 12.775 Å, b = 4.868 Å, c = 5.549 Å, β = 105.1°, as DFT relaxed it. It started from the Crystallography Open Database's entry 1528678, which PET-MAD relaxed first.", "Bi is indexed in R-3m, with a = 4.521 Å, c = 12.034 Å, as DFT relaxed it. It started from the Crystallography Open Database's entry 9009658, which PET-MAD relaxed first."], "structure_relaxed_by_PET_MAD": {"cell_angstrom": [[-9.736, 5.549, 0.0], [-4.868, -11.097, 0.0], [0.0, 0.0, 35.314]], "elements": ["O", "O", "O", "O", "O", "O", "O", "O", "O", "O", "Nb", "Nb", "Nb", "Nb", "Nb", "Nb", "Nb", "Nb", "Nb", "Nb", "O", "O", "O", "O", "O", "O", "O", "O", "O", "O", "O", "O", "O", "O", "O", "O", "O", "O", "O", "O", "O", "O", "O", "O", "O", "O", "O", "O", "O", "O", "Nb", "Nb", "Nb", "Nb", "Nb", "Nb", "Nb", "Nb", "Nb", "Nb", "O", "O", "O", "O", "O", "O", "O", "O", "O", "O", "O", "O", "O", "O", "O", "O", "O", "O", "O", "O", "Nb", "Nb", "Nb", "Nb", "Nb", "Nb", "Nb", "Nb", "Nb", "Nb", "O", "O", "O", "O", "O", "O", "O", "O", "O", "O", "O", "O", "O", "O", "O", "O", "O", "O", "O", "O", "O", "O", "O", "O", "O", "O", "O", "O", "O", "O", "Nb", "Nb", "Nb", "Nb", "Nb", "Nb", "Nb", "Nb", "Nb", "Nb", "O", "O", "O", "O", "O", "O", "O", "O", "O", "O", "Bi", "Bi", "Bi", "Bi", "Bi", "Bi", "Bi", "Bi", "Bi", "Bi", "Bi", "Bi", "Bi", "Bi", "Bi", "Bi", "Bi", "Bi", "Bi", "Bi", "Bi", "Bi", "Bi", "Bi", "Bi", "Bi", "Bi", "Bi", "Bi", "Bi", "Bi", "Bi", "Bi", "Bi", "Bi", "Bi", "Bi", "Bi", "Bi", "Bi", "Bi", "Bi", "Bi", "Bi", "Bi", "Bi", "Bi", "Bi"], "positions_angstrom": [[-5.029, -2.092, 5.5], [-9.897, -7.641, 5.5], [-9.897, 3.456, 5.5], [-5.029, -7.641, 5.5], [-9.897, -2.092, 5.5], [-9.573, -4.866, 5.501], [-9.573, 0.683, 5.501], [-4.705, -4.866, 5.501], [-4.705, 0.683, 5.501], [-4.705, -10.415, 5.501], [-8.656, -0.937, 6.29], [-8.656, 4.612, 6.29], [-3.788, -0.937, 6.29], [-8.656, -6.486, 6.29], [-3.788, -6.486, 6.29], [-5.95, -3.712, 6.291], [-5.95, 1.837, 6.291], [-10.818, 1.837, 6.291], [-5.95, -9.26, 6.291], [-10.818, -3.712, 6.291], [-7.414, -2.351, 6.31], [-7.414, 3.198, 6.31], [-2.546, -2.351, 6.31], [-7.414, -7.9, 6.31], [-12.282, -2.351, 6.31], [-7.188, -5.126, 6.31], [-7.188, 0.423, 6.31], [-2.32, -5.126, 6.31], [-2.32, 0.423, 6.31], [-12.056, -5.126, 6.31], [-5.371, -3.597, 8.089], [-5.371, 1.952, 8.089], [-10.239, 1.952, 8.089], [-5.371, -9.145, 8.089], [-10.239, -3.597, 8.089], [-9.233, -0.822, 8.088], [-9.233, 4.726, 8.088], [-4.365, -0.822, 8.088], [-9.233, -6.371, 8.088], [-4.365, -6.371, 8.088], [-7.579, -4.461, 9.42], [-7.579, 1.088, 9.42], [-2.711, -4.461, 9.42], [-2.711, 1.088, 9.42], [-12.448, -4.461, 9.42], [-7.025, -1.686, 9.42], [-7.025, 3.862, 9.42], [-2.157, -1.686, 9.42], [-7.025, -7.235, 9.42], [-11.893, -1.686, 9.42], [-6.05, -3.151, 9.815], [-6.05, 2.398, 9.815], [-10.918, 2.398, 9.815], [-6.05, -8.699, 9.815], [-10.918, -3.151, 9.815], [-8.554, -0.377, 9.814], [-13.422, -5.926, 9.814], [-3.686, -0.377, 9.814], [-8.554, -5.926, 9.814], [-3.686, -5.926, 9.814], [-5.218, -5.031, 10.628], [-5.218, 0.518, 10.628], [-10.087, 0.518, 10.628], [-5.218, -10.58, 10.628], [-10.087, -5.031, 10.628], [-9.386, -2.257, 10.628], [-9.386, 3.292, 10.628], [-4.518, -2.257, 10.628], [-9.386, -7.805, 10.628], [-4.518, -7.805, 10.628], [-6.96, -3.319, 11.738], [-6.958, 2.227, 11.735], [-2.092, -3.32, 11.737], [-6.96, -8.871, 11.736], [-11.828, -3.32, 11.737], [-7.646, -0.546, 11.737], [-12.515, -6.094, 11.735], [-2.78, -0.545, 11.738], [-7.646, -6.093, 11.735], [-2.778, -6.094, 11.737], [-6.111, -5.211, 12.519], [-6.107, 0.335, 12.515], [-10.977, 0.337, 12.518], [-1.238, 0.334, 12.515], [-10.977, -5.212, 12.517], [-8.496, -2.435, 12.527], [-8.496, 3.111, 12.519], [-3.628, -2.436, 12.524], [-8.498, -7.987, 12.516], [-3.629, -7.985, 12.522], [-5.143, -1.121, 12.944], [-10.012, -6.669, 12.942], [-10.011, 4.426, 12.94], [-5.143, -6.666, 12.944], [-10.011, -1.118, 12.945], [-9.463, -3.892, 12.942], [-9.463, 1.656, 12.945], [-4.596, -3.891, 12.944], [-4.593, 1.654, 12.945], [-4.594, -9.442, 12.94], [-7.814, -2.01, 14.303], [-7.81, 3.55, 14.287], [-2.941, -2.005, 14.298], [-7.81, -7.551, 14.282], [-12.69, -2.016, 14.299], [-6.803, -4.781, 14.285], [-6.804, 0.766, 14.276], [-11.676, 0.766, 14.28], [-1.909, 0.763, 14.287], [-11.661, -4.781, 14.283], [-9.623, -0.467, 16.069], [-9.634, 5.065, 16.112], [-4.764, -0.468, 16.06], [-9.625, -6.022, 16.099], [-4.757, -6.024, 16.082], [-4.988, -3.247, 16.065], [-5.015, 2.315, 16.074], [-9.872, 2.308, 16.061], [-4.986, -8.804, 16.127], [-9.842, -3.252, 16.078], [-8.379, -1.9, 16.078], [-8.372, 3.636, 16.062], [-3.514, -1.907, 16.069], [-8.378, -7.461, 16.054], [-3.514, -7.456, 16.074], [-6.222, -4.678, 16.054], [-6.219, 0.865, 16.043], [-11.093, 0.873, 16.049], [-6.209, -10.242, 16.059], [-11.074, -4.682, 16.05], [-7.445, -3.514, 16.918], [-7.489, 2.028, 16.888], [-2.598, -3.514, 16.908], [-7.486, -9.068, 16.863], [-12.308, -3.513, 16.903], [-7.146, -0.727, 16.911], [-12.022, -6.287, 16.904], [-2.3, -0.727, 16.919], [-7.15, -6.295, 16.901], [-12.012, -0.738, 16.901], [-8.381, -5.298, 19.715], [-12.678, -4.624, 19.762], [-5.303, -1.848, 19.684], [-9.571, -1.188, 19.69], [-4.106, -6.016, 19.735], [-7.141, -9.455, 19.864], [-6.521, 2.364, 19.768], [-10.802, 3.048, 19.692], [-5.995, -4.316, 21.342], [-10.267, -3.637, 21.378], [-2.952, -0.916, 21.407], [-7.189, -0.192, 21.326], [-11.435, 0.525, 21.302], [-4.735, -8.459, 21.472], [-9.023, -7.741, 21.454], [-8.443, 3.973, 21.414], [-6.795, -6.675, 24.19], [-11.054, -5.982, 24.19], [-3.752, -3.208, 24.19], [-8.012, -2.514, 24.19], [-12.272, -1.82, 24.19], [-0.71, 0.26, 24.19], [-4.969, 0.954, 24.19], [-9.229, 1.648, 24.19], [-8.62, -5.057, 25.803], [-12.88, -4.364, 25.803], [-5.578, -1.589, 25.803], [-9.837, -0.896, 25.803], [-4.361, -5.751, 25.803], [-7.403, -9.218, 25.803], [-6.795, 2.572, 25.803], [-11.054, 3.266, 25.803], [-6.186, -4.132, 28.201], [-10.446, -3.439, 28.201], [-3.144, -0.664, 28.201], [-7.403, 0.029, 28.201], [-11.663, 0.723, 28.201], [-4.969, -8.294, 28.201], [-9.229, -7.6, 28.201], [-8.62, 4.191, 28.201], [-6.795, -6.675, 29.814], [-11.054, -5.982, 29.814], [-3.752, -3.208, 29.814], [-8.012, -2.514, 29.814], [-12.272, -1.82, 29.814], [-0.71, 0.26, 29.814], [-4.969, 0.954, 29.814], [-9.229, 1.648, 29.814]]}, "structure_relaxed_by_DFT": {"cell_angstrom": [[-9.736, 5.549, 0.0], [-4.868, -11.097, 0.0], [0.0, 0.0, 35.314]], "elements": ["O", "O", "O", "O", "O", "O", "O", "O", "O", "O", "Nb", "Nb", "Nb", "Nb", "Nb", "Nb", "Nb", "Nb", "Nb", "Nb", "O", "O", "O", "O", "O", "O", "O", "O", "O", "O", "O", "O", "O", "O", "O", "O", "O", "O", "O", "O", "O", "O", "O", "O", "O", "O", "O", "O", "O", "O", "Nb", "Nb", "Nb", "Nb", "Nb", "Nb", "Nb", "Nb", "Nb", "Nb", "O", "O", "O", "O", "O", "O", "O", "O", "O", "O", "O", "O", "O", "O", "O", "O", "O", "O", "O", "O", "Nb", "Nb", "Nb", "Nb", "Nb", "Nb", "Nb", "Nb", "Nb", "Nb", "O", "O", "O", "O", "O", "O", "O", "O", "O", "O", "O", "O", "O", "O", "O", "O", "O", "O", "O", "O", "O", "O", "O", "O", "O", "O", "O", "O", "O", "O", "Nb", "Nb", "Nb", "Nb", "Nb", "Nb", "Nb", "Nb", "Nb", "Nb", "O", "O", "O", "O", "O", "O", "O", "O", "O", "O", "Bi", "Bi", "Bi", "Bi", "Bi", "Bi", "Bi", "Bi", "Bi", "Bi", "Bi", "Bi", "Bi", "Bi", "Bi", "Bi", "Bi", "Bi", "Bi", "Bi", "Bi", "Bi", "Bi", "Bi", "Bi", "Bi", "Bi", "Bi", "Bi", "Bi", "Bi", "Bi", "Bi", "Bi", "Bi", "Bi", "Bi", "Bi", "Bi", "Bi", "Bi", "Bi", "Bi", "Bi", "Bi", "Bi", "Bi", "Bi"], "positions_angstrom": [[-5.029, -2.092, 5.5], [-9.897, -7.641, 5.5], [-9.897, 3.456, 5.5], [-5.029, -7.641, 5.5], [-9.897, -2.092, 5.5], [-9.573, -4.866, 5.501], [-9.573, 0.683, 5.501], [-4.705, -4.866, 5.501], [-4.705, 0.683, 5.501], [-4.705, -10.415, 5.501], [-8.656, -0.937, 6.29], [-8.656, 4.612, 6.29], [-3.788, -0.937, 6.29], [-8.656, -6.486, 6.29], [-3.788, -6.486, 6.29], [-5.95, -3.712, 6.291], [-5.95, 1.837, 6.291], [-10.818, 1.837, 6.291], [-5.95, -9.26, 6.291], [-10.818, -3.712, 6.291], [-7.414, -2.351, 6.31], [-7.414, 3.198, 6.31], [-2.546, -2.351, 6.31], [-7.414, -7.9, 6.31], [-12.282, -2.351, 6.31], [-7.188, -5.126, 6.31], [-7.188, 0.423, 6.31], [-2.32, -5.126, 6.31], [-2.32, 0.423, 6.31], [-12.056, -5.126, 6.31], [-5.371, -3.597, 8.089], [-5.371, 1.952, 8.089], [-10.239, 1.952, 8.089], [-5.371, -9.145, 8.089], [-10.239, -3.597, 8.089], [-9.233, -0.822, 8.088], [-9.233, 4.726, 8.088], [-4.365, -0.822, 8.088], [-9.233, -6.371, 8.088], [-4.365, -6.371, 8.088], [-7.579, -4.461, 9.42], [-7.579, 1.088, 9.42], [-2.711, -4.461, 9.42], [-2.711, 1.088, 9.42], [-12.448, -4.461, 9.42], [-7.025, -1.686, 9.42], [-7.025, 3.862, 9.42], [-2.157, -1.686, 9.42], [-7.025, -7.235, 9.42], [-11.893, -1.686, 9.42], [-6.05, -3.151, 9.815], [-6.05, 2.398, 9.815], [-10.918, 2.398, 9.815], [-6.05, -8.699, 9.815], [-10.918, -3.151, 9.815], [-8.554, -0.377, 9.814], [-13.422, -5.926, 9.814], [-3.686, -0.377, 9.814], [-8.554, -5.926, 9.814], [-3.686, -5.926, 9.814], [-5.218, -5.031, 10.628], [-5.218, 0.518, 10.628], [-10.087, 0.518, 10.628], [-5.218, -10.58, 10.628], [-10.087, -5.031, 10.628], [-9.386, -2.257, 10.628], [-9.386, 3.292, 10.628], [-4.518, -2.257, 10.628], [-9.386, -7.805, 10.628], [-4.518, -7.805, 10.628], [-6.959, -3.305, 11.723], [-6.957, 2.239, 11.718], [-2.09, -3.306, 11.721], [-6.957, -8.859, 11.72], [-11.826, -3.306, 11.723], [-7.653, -0.537, 11.723], [-12.52, -6.084, 11.719], [-2.784, -0.534, 11.725], [-7.652, -6.084, 11.717], [-2.784, -6.086, 11.722], [-6.12, -5.185, 12.521], [-6.116, 0.358, 12.517], [-10.986, 0.362, 12.52], [-1.246, 0.36, 12.522], [-10.985, -5.186, 12.52], [-8.487, -2.41, 12.542], [-8.491, 3.133, 12.52], [-3.62, -2.412, 12.534], [-8.494, -7.965, 12.515], [-3.622, -7.959, 12.532], [-5.146, -1.106, 12.931], [-10.015, -6.652, 12.928], [-10.013, 4.442, 12.929], [-5.147, -6.648, 12.931], [-10.015, -1.102, 12.933], [-9.466, -3.876, 12.931], [-9.468, 1.672, 12.934], [-4.6, -3.874, 12.933], [-4.597, 1.669, 12.933], [-4.596, -9.427, 12.927], [-7.822, -1.975, 14.294], [-7.8, 3.592, 14.258], [-2.941, -1.96, 14.282], [-7.813, -7.51, 14.255], [-12.701, -1.99, 14.29], [-6.837, -4.734, 14.252], [-6.823, 0.804, 14.252], [-11.713, 0.808, 14.248], [-1.912, 0.812, 14.272], [-11.672, -4.738, 14.264], [-9.626, -0.374, 15.975], [-9.653, 5.143, 16.035], [-4.777, -0.383, 15.99], [-9.635, -5.945, 16.069], [-4.75, -5.934, 16.001], [-5.006, -3.169, 15.978], [-5.067, 2.404, 16.035], [-9.92, 2.396, 15.975], [-5.015, -8.722, 16.148], [-9.85, -3.179, 16.047], [-8.419, -1.813, 16.078], [-8.401, 3.703, 16.031], [-3.551, -1.829, 16.056], [-8.401, -7.395, 16.031], [-3.543, -7.378, 16.074], [-6.239, -4.599, 16.026], [-6.244, 0.939, 16.028], [-11.122, 0.953, 16.021], [-6.222, -10.175, 16.059], [-11.082, -4.614, 16.04], [-7.451, -3.454, 16.888], [-7.563, 2.081, 16.819], [-2.637, -3.452, 16.87], [-7.546, -9.002, 16.798], [-12.32, -3.45, 16.864], [-7.151, -0.66, 16.88], [-12.041, -6.23, 16.856], [-2.314, -0.656, 16.887], [-7.137, -6.242, 16.83], [-11.999, -0.679, 16.851], [-8.448, -5.292, 19.486], [-12.718, -4.62, 19.597], [-5.289, -1.811, 19.419], [-9.563, -1.195, 19.452], [-4.14, -6.056, 19.496], [-7.119, -9.472, 19.706], [-6.481, 2.377, 19.592], [-10.773, 3.097, 19.46], [-6.014, -4.3, 21.066], [-10.284, -3.621, 21.189], [-2.959, -0.938, 21.221], [-7.183, -0.2, 21.113], [-11.444, 0.539, 21.032], [-4.746, -8.449, 21.332], [-9.005, -7.729, 21.282], [-8.44, 3.964, 21.248], [-6.721, -6.738, 23.801], [-10.98, -6.045, 23.801], [-3.678, -3.271, 23.801], [-7.938, -2.577, 23.801], [-12.198, -1.884, 23.801], [-0.636, 0.197, 23.801], [-4.895, 0.891, 23.801], [-9.155, 1.584, 23.801], [-8.546, -5.12, 25.414], [-12.806, -4.427, 25.414], [-5.504, -1.652, 25.414], [-9.763, -0.959, 25.414], [-4.287, -5.814, 25.414], [-7.329, -9.282, 25.414], [-6.721, 2.509, 25.414], [-10.98, 3.203, 25.414], [-6.112, -4.195, 27.812], [-10.372, -3.502, 27.812], [-3.07, -0.728, 27.812], [-7.329, -0.034, 27.812], [-11.589, 0.66, 27.812], [-4.895, -8.357, 27.812], [-9.155, -7.663, 27.812], [-8.546, 4.128, 27.812], [-6.721, -6.738, 29.425], [-10.98, -6.045, 29.425], [-3.678, -3.271, 29.425], [-7.938, -2.577, 29.425], [-12.198, -1.884, 29.425], [-0.636, 0.197, 29.425], [-4.895, 0.891, 29.425], [-9.155, 1.584, 29.425]]}, "run_times": ["search of a film's placings with PET-MAD (188 atoms): 128 s on 16 vCPUs (AMD EPYC).", "r²SCAN+rVV10 relaxation of a slab, 5 runs (48 to 188 atoms): 68 to 649 s each on 16 vCPUs (AMD EPYC, Intel Xeon).", "r²SCAN+rVV10 levels of a slab (188 atoms): 147 s on 16 vCPUs (AMD EPYC)."]}